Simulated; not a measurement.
{"formula": "ZnSnAsP", "space_group": "I2_12_12_1", "property": "point defect", "of": {"defect": "Sb on Sn's site"}, "method": {"name": "HSE06 supercell at one k-point, with the atoms held where r²SCAN left them after a search in PBEsol, and corrected for its size", "program": "VASP 6.6.1, with our DFT code for the band gap and the permittivities, and pydefect 0.10.1 for the correction", "known_error": "Twenty donors' levels were 0.13 eV from measured ones on average, but the eight deeper than 0.1 eV were 0.3 off and the worst 1.2."}, "notes": ["Charges from +1 to −1 were calculated, in a supercell of 48 atoms whose images lie 10.8 Å apart. There, at one mean-value k-point, away from Γ, VASP relaxed eleven defect structures with PBEsol, and then, with r²SCAN, the best at each charge that the defect held. A relaxation stops, often at its first step in the second functional, once it is predicted to gain under 4 meV more in the first or 8 meV in the second, and that gain is counted. One that runs out of steps may have up to 50 meV left. The size correction (after Kumagai and Oba) uses a static permittivity of 14.1 to 14.3 by axis.", "Only the nearest neighbours are listed, so longer bonds may be left out.", "A shallow level's depth isn't the hybrid's own, since the model takes its mass and permittivity from the study in r²SCAN."], "values": {"host_band_gap_eV": 1.14, "stable_charges": [1, 0], "transition_levels": [{"charges": "+1/0", "above_valence_band_eV": 1.14, "below_conduction_band_eV": 0.0, "kind": "shallow donor"}]}, "structure": {"cell": {"a": 5.737, "b": 5.766, "c": 11.557}, "sites": [["Zn", "4c", 0, 0.25, 0.1164], ["Sn", "4c", 0, 0.25, 0.6236], ["As", "4a", 0.779, 0, 0.25], ["P", "4b", 0.25, 0.0169, 0]], "relaxed_in": "r²SCAN", "starting_structure": "a calculated one, made by putting other elements into a structure from the Materials Project or the Crystallography Open Database and relaxing it with the learned potential PET-OMat"}, "ground_state": {"method": "r²SCAN", "program": "our DFT code", "energy_above_hull_meV_per_atom": 5, "magnetic_order": "none"}, "notes_on_the_results": {"notes": ["VASP then ran HSE06 on three of the defect's structures and on the perfect cell, with the atoms held. Those are the states that were stable in r²SCAN or might become so, and the hybrid hasn't tested any other charge. The valence-band top is the perfect cell's highest level, moved by r²SCAN's step from its k-point to the true top, and the gap of 1.1 eV is HSE06's by our DFT code. These values leave out spin–orbit coupling, which narrows the ground state's gap by 0.06 eV.", "As the Fermi level rises through the gap, the defect's charge goes from +1 to 0. (+1/0) is shallow: no deeper state of its electron was found, and a hydrogen-like model with a calculated band mass of 0.085 free-electron masses binds it by under 0.01 eV. No negative state was found to be stable in the gap (though the crossing (+1/−1) lies only 0.17 eV inside the conduction band).", "Counting from the valence-band top, the study from r²SCAN's energies, in the same gap, has (+1/0) at 1.00 eV.", "At a charge of +1, it has 2 P at 2.54 Å and 2 As at 2.62 Å, where Sn had 2 P at 2.54 Å and 2 As at 2.60 Å.", "The remaining notes are on the crystal's structure and ground state.", "At its size, the gap in r²SCAN is typically 20 to 40% too narrow, by our tests, and can be under half the real one."]}, "run_times": {"this_property": ["Our DFT code, r²SCAN single point (8 atoms, 48 k-points): 7 s on 4 vCPUs (AMD EPYC).", "Our DFT code, HSE06 single point with band energies (8 atoms, 75 k-points, bands at 1 k-point): 56 s on 16 vCPUs (AMD EPYC).", "Our DFT code, r²SCAN single point with band energies (8 atoms, 5×5×5 k-mesh, bands at 4 k-points): 12 s on 4 vCPUs (AMD EPYC).", "Our DFT code, r²SCAN DFPT Γ-point phonons, permittivity and Born charges with their ground state (8 atoms, 200 k-points, further k-points of its own for the field's response): 6.9 min on 16 vCPUs (AMD EPYC).", "pydefect, finite-size charge corrections, 12 runs: 2 to 7 s each on 4 vCPUs, summing to 43 s.", "Its runs, timed or not, include those on the perfect crystal, and the semilocal search for the defect's structures."]}}